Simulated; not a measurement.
{"formula": "Cs4U(SCN)8", "space_group": "P4/n", "property": "refractive index and optical absorption", "method": {"name": "r²SCAN+rVV10 by independent particles, moved to HSE06's gap, without excitons, local fields, phonons or spin–orbit coupling", "program": "dft", "known_error": "We have no test on magnets, and in our tests on 54 other crystals with direct gaps over 1.2 eV, it missed the refractive index measured below the gap by 3% on average."}, "notes": ["Spin–orbit coupling, which is left out, splits a partly filled f shell, and may change the gap and this spectrum markedly.", "The onsets share the error of HSE06's gap. We have no test on such magnets, and in our tests on four magnetic dioxides of actinides HSE06 missed the measured gap by 0.3 eV on average.", "The remaining notes are on the crystal's structure and ground state.", "A partly filled 5f shell has several states in r²SCAN, and a calculation can end in one that is up to 0.1 eV per atom above the lowest, with another gap and another ranking of the magnetic orders.", "The ground state's moments on uranium are the spins alone, without the orbital moments that spin–orbit coupling brings. The real moments on uranium, and their order, may be quite different, or they may vanish.", "r²SCAN puts the filled 5f levels of uranium too high and the empty ones too low, so the real gap may be much wider than r²SCAN's.", "With spin–orbit coupling a gap in r²SCAN+rVV10 is usually too narrow, so it needn't be nearer the real one than the gap without.", "r²SCAN+rVV10 can choose the wrong magnetic order, or give one to a crystal that really has none."], "caution": "Some of these results are doubtful; see the notes after them.", "values": {"refractive_index_at_long_wavelengths": 1.75, "electronic_permittivity": 3.08, "refractive_index_at_589_nm": 1.8, "refractive_index_at_589_nm_by_polarisation": {"across c": 1.79, "along c": 1.82}, "birefringence_at_long_wavelengths": 0.029, "birefringence_at_589_nm": 0.031, "abbe_number": 20, "onset_of_direct_absorption_at_1_per_μm_eV": 2.96, "onset_above_band_gap_eV": 0.02, "onset_of_direct_absorption_at_10_per_μm_eV": 4.17, "direct_absorption_at_589_nm_per_μm": 0, "efficiency_of_an_ideal_solar_cell_0.5_μm_thick_by_direct_absorption_percent": 1.6}, "structure": {"origin_choice": 2, "cell": {"a": 11.642, "c": 11.269}, "sites": [["Cs", "8g", 0.0899, 0.6082, 0.2454], ["U", "2c", 0.25, 0.25, 0.3064], ["C", "8g", 0.0013, 0.3478, 0.1407], ["C", "8g", 0.0213, 0.1687, 0.4986], ["N", "8g", 0.0841, 0.1983, 0.4223], ["N", "8g", 0.086, 0.3207, 0.1909], ["S", "8g", 0.067, 0.8757, 0.4015], ["S", "8g", 0.117, 0.6161, 0.9245]], "relaxed_in": "r²SCAN+rVV10", "starting_structure": "a calculated one from the Open Quantum Materials Database"}, "ground_state": {"method": "r²SCAN+rVV10", "program": "dft", "energy_above_hull_meV_per_atom": 139, "magnetic_order": "ferromagnetic", "kind_of_order_is_decided_in_this_method": false}, "notes_on_the_results": {"notes": ["Every transition is moved up by 1.93 eV, which makes the least direct gap 2.95 eV, as in HSE06. That is also its band gap, to within 0.02 eV.", "The transition across r²SCAN+rVV10's least direct gap, at Z, is forbidden or nearly so: its Kane energy 2|p|²/m is under 0.01 eV. The first transition at that point whose mean Kane energy is 1 eV or more lies 1.65 eV higher.", "The polarisations' onsets lie close together: their spread, from where one reaches 1 per μm to where all do, is 0.06 eV.", "Up to 10 eV, the mean ε₂, smoothed by 0.1 eV, has peaks of 1.4 at 4.6 eV, 1.8 at 5.2 eV, 1.9 at 5.9 eV and 5.0 at 7.6 eV.", "Sunlight (AM1.5G) offers 2.2 mA/cm² above the band gap of 2.94 eV, of which a film 500 nm thick on a mirror, with no reflection at its front, absorbs 0.7. With only the radiative loss of a perfect absorber with that gap, a film's efficiency would be 1.6%. That is as uncertain as the absorption near the edge.", "The shift exceeds the gap that it corrects, so the strength of the absorption near the edge is uncertain. Where that absorption is strong, the index is uncertain too, even at long wavelengths. In a magnet one shift for all transitions is crude, and those within an ion's own shell, which colour many such crystals, are missing. With uranium, spin–orbit coupling could lower the edge by anything from almost nothing to about 1.2 eV, and no value from this spectrum is corrected for that. If p, d or f levels of uranium form a band edge, spin–orbit coupling mixes them, which can brighten a weak or forbidden transition, though not one that parity forbids. r²SCAN+rVV10 misplaces the f levels of uranium, so the transitions from or to them are unreliable.", "The remaining notes are on the crystal's structure and ground state.", "The magnetic order is undecided, since the lowest states are too close to rank with confidence. The spins lie 9.3 Å or more apart and hardly couple, so they would be paramagnetic at all but the lowest temperatures.", "The ground state's band edges weren't searched for again with spin–orbit coupling, so its gap with that may be too wide."]}, "run_times": {"this_property": ["HSE06 single point with band energies, 2 runs (58 atoms, 2 k-points, bands at 5 k-points, spin-polarised): 14 to 16 min each on 32 vCPUs (AMD EPYC).", "PBEsol+U single point, 2 runs (58 atoms, 2 k-points, spin-polarised): 71 s to 3.2 min each on 4 vCPUs (AMD EPYC).", "PBEsol+U search for the lowest filling of the orbitals (58 atoms, 2 k-points, spin-polarised, light settings): 3.5 min on 16 vCPUs (AMD EPYC).", "r²SCAN+rVV10 single point with independent-particle optics, 2 runs (58 atoms, 36 k-points, spin-polarised): 5.0 min (1 k-point for the optics, 110 empty bands) and 67 min (297 empty bands, k·p interpolation between the k-points) on 16 vCPUs (AMD EPYC).", "Together these used 37 vCPU-hours."]}}